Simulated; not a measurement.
{"formula": "BaPtS6", "space_group": "P-1", "property": "effective masses", "method": {"name": "r²SCAN+rVV10 without spin–orbit coupling or phonons, as the bare bands' conductivity masses, averaged over each edge's carriers at 300 K", "program": "The DFT code and BoltzTraP2 26.3.1", "known_error": "In our tests against HSE06 with spin–orbit coupling, r²SCAN's mean masses were 8% off for the electrons of 12 semiconductors and 13% off for the holes of nine, which were mostly too light."}, "notes": ["A carrier's mass is the harmonic mean over directions.", "The distance to the next band is the least at one k-point, among the states within 0.1 eV of the edge.", "Spin–orbit coupling on its heavy atoms can change the masses markedly.", "Coordinates of k are in the reciprocal axes of the conventional cell.", "The remaining notes are on the crystal's structure and ground state.", "The gap in r²SCAN+rVV10 is typically 20 to 30% too narrow, by our tests."], "caution": "The crystal's structure or ground state is in some doubt; see the notes after the results.", "values": {"electron_mass_mₑ": 0.99, "electron_masses_by_direction_mₑ": {"at 7° from [101]": 0.49, "at 20° from the normal to the ac plane": 1.7, "at 15° from [1−1−1]": 2.5}, "electron_density_of_states_mass_mₑ": 2.9, "effective_density_of_conduction_states_at_300_K_per_cm3": 1.2e+20, "conduction_bottom_at": "near k = (0.3, −0.26, 0.19)", "distance_to_the_next_conduction_band_eV": 0.56, "hole_mass_mₑ": 1.3, "hole_masses_by_direction_mₑ": {"at 8° from c": 0.5, "at 16° from [1−10]": 5.3, "at 12° from [110]": 11}, "hole_density_of_states_mass_mₑ": 4.1, "effective_density_of_valence_states_at_300_K_per_cm3": 2.1e+20, "valence_top_at": "near k = (0.41, 0.34, −0.47)", "distance_to_the_next_valence_band_eV": 0.06}, "structure": {"cell": {"a": 5.566, "b": 5.915, "c": 7.54, "alpha": 107.57, "beta": 92.99, "gamma": 98.62}, "sites": [["Ba", "1a", 0, 0, 0], ["Pt", "1e", 0.5, 0.5, 0], ["S", "2i", 0.1267, 0.5593, 0.1222], ["S", "2i", 0.3304, 0.5397, 0.5507], ["S", "2i", 0.448, 0.7503, 0.8179]], "relaxed_in": "r²SCAN+rVV10", "starting_structure": "a calculated one from the Alexandria database"}, "ground_state": {"method": "r²SCAN+rVV10", "program": "dft", "energy_above_hull_meV_per_atom": 171, "magnetic_order": "none"}, "notes_on_the_results": {"notes": ["The remaining notes are on the crystal's structure and ground state.", "Started from a learned potential's guess instead, DFT relaxes the crystal into another form, with space group P-1 and 26.86 Å³ per atom, which is 18 meV per atom lower, and which the energy above the hull doesn't count."]}, "run_times": {"this_property": ["r²SCAN+rVV10 single point with band energies, 5 runs (8 atoms, 45 k-points): from 7 s (bands at 136 k-points) to 12 s (bands at 264 k-points) on 16 vCPUs (AMD EPYC), summing to 46 s.", "r²SCAN+rVV10 single point with band energies (8 atoms, 45 k-points, bands at 2 k-points): 9 s on 4 vCPUs (AMD EPYC).", "BoltzTraP2, band interpolation and Boltzmann transport (8 atoms, 4 bands, 649 irreducible k-points): 12 s on 4 vCPUs (AMD EPYC).", "Together these used 14 vCPU-minutes."]}}